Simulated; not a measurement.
{"formula": "YPdZn2", "space_group": "Cmcm", "property": "Bader charges", "method": {"name": "r²SCAN, with Bader's analysis of the density", "program": "our DFT code", "known_error": "In our tests on over 100 crystals, our DFT code's and VASP's mean charges of an element differed by 0.01 e in the median, and by about 0.3 e at most, in perchlorates, where our DFT code's match a calculation with all the electrons."}, "notes": ["A Bader charge is not an oxidation state: in a salt it's usually smaller, and in an alloy it also counts how the atoms share the space.", "Our own script averages the atoms' charges, and gives any maximum of the density on a bond between two like atoms of a non-metal or metalloid to those atoms.", "Electrons between the atoms, as in an electride, count as an atom's unless the density has a maximum there."], "values": {"mean_charges_e": {"Y": 1.68, "Pd": -1.19, "Zn": -0.24}, "mean_basin_volumes_Å3": {"Y": 15.8, "Pd": 22.2, "Zn": 17.3}}, "structure": {"cell": {"a": 4.322, "b": 9.621, "c": 6.982}, "sites": [["Y", "4c", 0, 0.0784, 0.25], ["Pd", "4c", 0, 0.7877, 0.25], ["Zn", "8f", 0, 0.3682, 0.0605]], "relaxed_in": "r²SCAN", "starting_structure": "a calculated one from the Alexandria database"}, "ground_state": {"method": "r²SCAN", "program": "our DFT code", "energy_above_hull_meV_per_atom": 19, "magnetic_order": "none"}, "run_times": {"this_property": ["Our DFT code, r²SCAN single point with Bader charges (8 atoms, 600 k-points): 24 s on 4 vCPUs (AMD EPYC)."]}}